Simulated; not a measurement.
{"formula": "Mo2OF8", "space_group": "C2/m", "property": "Raman spectrum", "method": {"name": "harmonic modes at Γ, from force constants by displacements in r²SCAN+U+rVV10", "program": "The DFT code, with our own scripts for the modes and their symmetries", "known_error": "In our tests on 11 magnets with a gap, ten of them with a U, half of 62 measured Raman lines were met within 1.2%, and nine in ten within 3.8%; none of those crystals had an imaginary mode at Γ."}, "notes": ["Only a few kinds of bond are examined in naming a mode's motion, so it may also stretch others.", "Scattering by magnons is left out.", "Wavevectors q are in the reciprocal axes of the conventional cell.", "The remaining notes are on the crystal's structure and ground state.", "r²SCAN+U+rVV10 can choose the wrong magnetic order, or give one to a crystal that really has none.", "A U can give moments to a compound with one d electron that really has none, as it does the metal SrVO₃, and VO₂, whose ions really pair."], "caution": "Some of these results are doubtful; see the notes after them.", "values": {"lines_allowed_by_symmetry": 15, "strongest_line_cm-1": null, "strongest_line_percent_of_area": null, "strongest_line_efficiency_1e-9_per_cm_per_sr": null, "total_efficiency_1e-9_per_cm_per_sr": null, "lines": [{"frequency_cm-1": 52, "symmetry": "Bg", "kinetic_energy_and_motion": "F 78%, Mo 22%"}, {"frequency_cm-1": 102, "symmetry": "Ag", "kinetic_energy_and_motion": "F 86%"}, {"frequency_cm-1": 130, "symmetry": "Bg", "kinetic_energy_and_motion": "F 67%, Mo 33%"}, {"frequency_cm-1": 171, "symmetry": "Bg", "kinetic_energy_and_motion": "F 92%"}, {"frequency_cm-1": 176, "symmetry": "Ag", "kinetic_energy_and_motion": "Mo 60%, F 40%"}, {"frequency_cm-1": 194, "symmetry": "Ag", "kinetic_energy_and_motion": "F 88%"}, {"frequency_cm-1": 200, "symmetry": "Ag", "kinetic_energy_and_motion": "F 95%"}, {"frequency_cm-1": 210, "symmetry": "Bg", "kinetic_energy_and_motion": "F 89%"}, {"frequency_cm-1": 294, "symmetry": "Bg", "kinetic_energy_and_motion": "F 100%"}, {"frequency_cm-1": 367, "symmetry": "Ag", "kinetic_energy_and_motion": "Mo 51%, F 49%; stretches Mo–F"}, {"frequency_cm-1": 386, "symmetry": "Ag", "kinetic_energy_and_motion": "F 74%, Mo 26%"}, {"frequency_cm-1": 479, "symmetry": "Ag", "kinetic_energy_and_motion": "F 86%; stretches Mo–F"}, {"frequency_cm-1": 669, "symmetry": "Ag", "kinetic_energy_and_motion": "F 95%; stretches Mo–F"}, {"frequency_cm-1": 669, "symmetry": "Bg", "kinetic_energy_and_motion": "F 74%, Mo 26%; stretches Mo–F"}, {"frequency_cm-1": 743, "symmetry": "Ag", "kinetic_energy_and_motion": "F 86%; stretches Mo–F"}], "optical_modes_by_where_symmetry_allows_them": {"Raman": "9Ag + 6Bg", "infrared": "6Au + 9Bu"}}, "structure": {"cell": {"a": 5.839, "b": 8.698, "c": 6.43, "beta": 88.72}, "sites": [["Mo", "4i", 0.1187, 0, 0.2627], ["O", "2a", 0, 0, 0], ["F", "4i", 0.191, 0, 0.5762], ["F", "4i", 0.4207, 0, 0.1902], ["F", "8j", 0.0885, 0.2108, 0.2928]], "relaxed_in": "r²SCAN+U+rVV10 (U = 2.7 eV on Mo)", "starting_structure": "a calculated one from the Alexandria database"}, "ground_state": {"method": "r²SCAN+U+rVV10", "program": "dft", "energy_above_hull_meV_per_atom": 76, "magnetic_order": "ferromagnetic", "kind_of_order_is_decided_in_this_method": false}, "notes_on_the_results": {"notes": ["The lines' areas aren't calculated. The DFT code gives a magnet's only in a GGA, and in PBEsol without a U this one has no gap, or almost none.", "An imaginary frequency means that in r²SCAN+U+rVV10 the crystal would distort along that vibration. Moving the atoms along the vibration at 165i cm⁻¹ would lower the space group to C2.", "An imaginary mode, Au at 165i cm⁻¹, isn't Raman-active, and so isn't among the lines.", "Its harmonic spectrum, by frozen waves, has a mode of 181i cm⁻¹ at q = (1/2, 1/2, 0), so the crystal may distort at 0 K, and all of this is for the undistorted structure.", "The remaining notes are on the crystal's structure and ground state.", "The magnetic order is undecided, since the lowest states are too close to rank with confidence.", "A U works against bonds between atoms of Mo or W, and favours moments in their place. In this crystal, atoms of Mo or W have moments, and their polyhedra share edges or faces. Not all such neighbours really bond. But if these do, their moments, their couplings and the gap may be false, and a form with shorter bonds may be more stable. An oxide may also seem much more stable than it is: of 36 with such moments, the U lowered the energy above the hull in 28, and by over 100 meV per atom in 11.", "The gap in r²SCAN+U+rVV10 may be too narrow, but a U on Mo or W can also open a gap in a crystal that is really a metal."]}, "run_times": {"this_property": ["r²SCAN+U+rVV10 finite-difference Γ-point phonons with their ground state (11 atoms, 144 k-points, spin-polarised): 4.1 min on 16 vCPUs (Intel Xeon).", "PBEsol single point (11 atoms, 60 k-points, spin-polarised): 6 s on 4 vCPUs (Intel Xeon).", "Together these used 67 vCPU-minutes."]}}